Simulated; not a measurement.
{"formula": "MnIn2Cl4", "space_group": "Pbam", "property": "altermagnetism and spin splitting", "method": {"name": "r²SCAN+U+rVV10 (U = 1.7 eV on Mn)", "program": "dft", "known_error": "Its classing of a given order agreed with a second analysis for all 137 antiferromagnets in our tests, and r²SCAN overstated the largest splitting by 40% in the one metal that we set against photoemission (Yang et al., arXiv:2405.12575)."}, "notes": ["These values belong to the calculated collinear order, which may well not be the real one, and another order would have others.", "The remaining notes are on the crystal's structure and ground state.", "In our tests on five chlorides and bromides, the gap in r²SCAN with a U was up to 1.5 eV too narrow.", "r²SCAN+U+rVV10 can choose the wrong magnetic order, or give one to a crystal that really has none."], "caution": "Some of these results are doubtful; see the notes after them.", "values": {"is_altermagnet": true, "largest_spin_moment_within_a_sphere_μB": 4.47, "wave_type": "d", "mean_splitting_in_the_top_1_eV_of_filled_states_eV": 0.013, "mean_splitting_in_the_bottom_1_eV_of_empty_states_eV": 0.012, "largest_splitting_in_those_filled_states_eV": 0.169, "is_clearly_below_other_sorts_of_order": false, "best_other_order_less_best_altermagnet_meV_per_magnetic_atom": 0.4}, "structure": {"cell": {"a": 8.559, "b": 11.319, "c": 3.797}, "sites": [["Mn", "2a", 0, 0, 0], ["In", "4h", 0.0699, 0.332, 0.5], ["Cl", "4g", 0.1451, 0.8083, 0], ["Cl", "4h", 0.1713, 0.0808, 0.5]], "relaxed_in": "r²SCAN+U+rVV10 (U = 1.7 eV on Mn)", "starting_structure": "a calculated one from the Alexandria database"}, "ground_state": {"method": "r²SCAN+U+rVV10", "program": "dft", "energy_above_hull_meV_per_atom": 8, "magnetic_order": "antiferromagnetic"}, "notes_on_the_results": {"notes": ["In the calculated order, spins are parallel out to 3.80 Å, and opposed in all of the Mn–Mn pairs at 7.10 Å and in none at 7.59 Å. The real crystal's pattern can be another.", "It is an altermagnet, of d-wave type. No translation or inversion takes one spin's atoms to the other's, but a twofold screw rotation does. So the two spins' bands are split, with a sign that changes across two surfaces through Γ. Of the orders that were searched, the best that isn't an altermagnet lies within 0.5 meV per Mn of it, which is too close to rank. That compares the best order of each sort on the structure and k-points of the search's rougher runs, and so leaves out what each gains by relaxing. The two oppose about the same shares of the near pairs of spins, so a list of orders by those shares may show them as one. An order that alternates from cell to cell is no altermagnet. For each of the 7 distinct ways to double the cell, the one that is most like this order was also run, with no atom moved from this order's own relaxed structure. The lowest of those, which alternates across the (110) planes, lies within 0.5 meV per Mn of it, which is too close to rank. The energy that is given for the best other order counts the lowest of the doubled cells too.", "The splittings leave out spin–orbit coupling, and are between each band and the same band of the other spin at its k-point. A mean splitting is over a mesh of 251 k-points that is skewed to keep off the planes where symmetry allows no splitting. The largest splitting found in the top 1 eV of the filled states is 0.17 eV, between −1.16 and −1.00 eV from the valence top, at a point near k = (0.31, 0.1, 0.49). Bands are paired in order of energy, which understates a splitting where they cross. Here k is in the reciprocal axes of the conventional cell."]}, "run_times": {"this_property": ["r²SCAN+U+rVV10 single point with band energies (14 atoms, 120 k-points, bands at 125 k-points, spin-polarised): 45 s on 16 vCPUs (Intel Xeon).", "r²SCAN+U+rVV10 single point, 8 runs (spin-polarised): from 8 s (14 atoms, 48 k-points) to 36 s (28 atoms, 24 k-points) on 16 vCPUs, summing to 2.7 min.", "Together these used 56 vCPU-minutes."]}}